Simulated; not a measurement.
{"formula": "C34H30N2NiO12", "space_group": "P-1", "property": "effective masses", "method": {"name": "r²SCAN+rVV10 without spin–orbit coupling or phonons, as the bare bands' conductivity masses, averaged over each edge's carriers at 300 K", "program": "The DFT code and BoltzTraP2 26.3.1"}, "notes": ["A carrier's mass is the harmonic mean over directions.", "The distance to the next band is the least at one k-point, among the states within 0.1 eV of the edge.", "A density-of-states mass is that of one band with both spins which would hold as many carriers.", "The moments are held in their order, which a real crystal may have lost at 300 K. Another order, even of nearly the same energy, can halve or double a heavy mass.", "Values are capped at 50 mₑ. A heavier mass is only rough, and the interpolation's noise can make it far too light.", "Coordinates of k are in the reciprocal axes of the conventional cell.", "The remaining notes are on the crystal's structure and ground state.", "Without a U, the gap in r²SCAN+rVV10 of a compound with moments on an open d shell can be several times too narrow.", "r²SCAN+rVV10 can choose the wrong magnetic order, or give one to a crystal that really has none."], "caution": "Some of these results are doubtful; see the notes after them.", "structure": {"cell": {"a": 9.23, "b": 9.625, "c": 10.187, "alpha": 70.32, "beta": 63.76, "gamma": 89.06}, "sites": [["N", "2i", 0.1467, 0.1342, 0.0302], ["H", "2i", -0.0181, 0.8866, 0.3352], ["H", "2i", 0.012, 0.3069, 0.0173], ["H", "2i", 0.0507, -0.0086, 0.5913], ["H", "2i", 0.2102, 0.8444, 0.919], ["H", "2i", 0.2117, 0.9301, 0.7568], ["H", "2i", 0.2018, 0.4837, 0.0178], ["H", "2i", 0.1728, 0.8938, 0.3857], ["H", "2i", 0.2611, 0.54, 0.2635], ["H", "2i", 0.2713, 0.4196, 0.6965], ["H", "2i", 0.3012, 0.2651, 0.3387], ["H", "2i", 0.2922, -0.0268, 0.0555], ["H", "2i", 0.412, 0.6287, 0.9513], ["H", "2i", 0.4516, 0.8435, 0.6681], ["H", "2i", 0.4889, 0.6967, 0.3025], ["H", "2i", 0.5049, 0.8648, 0.9404], ["Ni", "1a", 0, 0, 0], ["C", "2i", 0.0222, 0.5982, 0.3531], ["C", "2i", 0.0645, 0.7125, 0.1936], ["C", "2i", 0.1282, 0.4219, 0.5129], ["C", "2i", 0.1224, 0.2739, 0.0232], ["C", "2i", 0.1455, 0.5196, 0.3683], ["C", "2i", 0.2298, 0.3731, 0.0217], ["C", "2i", 0.2701, 0.3507, 0.517], ["C", "2i", 0.2783, 0.0879, 0.0447], ["C", "2i", 0.3063, 0.8419, 0.491], ["C", "2i", 0.3302, 0.3597, 0.6185], ["C", "2i", 0.3507, 0.2771, 0.4136], ["C", "2i", 0.3718, 0.3275, 0.0294], ["C", "2i", 0.3913, 0.1788, 0.0463], ["C", "2i", 0.4539, 0.7767, 0.486], ["C", "2i", 0.4652, 0.2955, 0.6186], ["C", "2i", 0.4878, 0.215, 0.4111], ["C", "2i", 0.5045, 0.5746, 0.9784], ["O", "2i", 0.007, 0.1731, 0.8109], ["O", "2i", 0.0024, 0.9203, 0.4071], ["O", "2i", 0.1711, 0.6926, 0.0745], ["O", "2i", 0.2118, 0.945, 0.847], ["O", "2i", 0.2118, 0.878, 0.6011], ["O", "2i", 0.2825, 0.8579, 0.3692]], "relaxed_in": "r²SCAN+rVV10", "starting_structure": "a measured one from the Crystallography Open Database"}, "values": {"electron_mass_mₑ": 6.5, "electron_masses_by_direction_mₑ": {"at 8° from [110]": 2.7, "at 17° from [1−1−1]": 20, "at 7° from [01−1]": 26}, "electron_mass_within_layers_mₑ": 4.9, "electron_density_of_states_mass_mₑ": 4.8, "effective_density_of_conduction_states_at_300_K_per_cm3": 2.6e+20, "conduction_bottom_at": "zone-boundary point k = (0.5, 0, 0)", "distance_to_the_next_conduction_band_of_its_spin_eV": 0.42, "distance_to_the_conduction_bottom_of_the_other_spin_eV": 0.02, "hole_mass_mₑ": 37, "hole_masses_by_direction_mₑ": {"at 11° from [01−1]": 18, "at 13° from [110]": "over 50", "at 17° from [10−1]": "over 50"}, "hole_mass_within_layers_mₑ": 28, "hole_density_of_states_mass_mₑ": 6.7, "effective_density_of_valence_states_at_300_K_per_cm3": 4.4e+20, "valence_top_at": "zone-boundary point k = (0.5, 0.5, 0.5)", "distance_to_the_next_valence_band_of_its_spin_eV": 0.42, "distance_to_the_valence_top_of_the_other_spin_eV": 0.25}, "ground_state": {"method": "r²SCAN+rVV10", "program": "dft", "energy_above_hull_meV_per_atom": 165, "magnetic_order": "ferromagnetic", "kind_of_order_is_decided_in_this_method": false}, "notes_on_the_results": {"notes": ["Holes, whose edge lies at the zone-boundary point k = (0.5, 0.5, 0.5): 18.5 mₑ at 11° from [01−1], 51 at 13° from [110] and 120 at 17° from [10−1], with a harmonic mean of 36.5. Within the layers the mass runs from 19.0 mₑ at 2° from [01−1] to 53 at 5° from [110], with a harmonic mean of 27.9, or 27.5 with the heavier counted as 50. Their density-of-states mass, that of one band with both spins which would hold as many carriers as all their valleys do, is 6.75 mₑ. At the edge's own wavevector, the next band of its spin lies 0.49 eV lower. Among the states within 0.1 eV of the edge, that vertical distance falls to about 0.42 eV. The other spin's edge lies about 0.25 eV lower.", "HSE06 puts the valence top at zone-boundary point k = (0.5, 0, 0), so the holes' masses may differ from these.", "The remaining notes are on the crystal's structure and ground state.", "The magnetic order is undecided, since the lowest states are too close to rank with confidence. The spins lie 9.2 Å or more apart and hardly couple, so they would be paramagnetic at all but the lowest temperatures."], "on_the_method": {"known_error": "We have no test on magnets or on bands as narrow as its electrons' and holes', whose masses depend strongly on the functional, and whose real carriers often hop as small polarons."}}, "run_times": {"this_property": ["r²SCAN+rVV10 single point with band energies, 5 runs (79 atoms, 4×4×4 k-mesh, spin-polarised): from 87 s (bands at 32 k-points) to 4.6 min (bands at 320 k-points) on 16 vCPUs, summing to 14 min.", "BoltzTraP2, band interpolation and Boltzmann transport (79 atoms, 7 bands, 322 irreducible k-points): 4 s on 4 vCPUs (AMD EPYC).", "Together these used 3.6 vCPU-hours."]}}